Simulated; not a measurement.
{"formula": "Zr3RhAu2Al3", "space_group": "P-62m", "property": "optical response and colour of a metal", "method": {"name": "r²SCAN", "program": "dft", "known_error": "In our tests on 21 metals, its reflectance near 633 nm missed the measured one by 4 percentage points in the median, but by 19 to 28 in copper, TiN and AuAl₂, and in an earlier test by 38 in VN."}, "notes": ["The spectrum is that of independent particles, without local fields or spin–orbit coupling. The free electrons' damping isn't calculated, but taken as 0.1 eV. The transitions between bands are smeared by 0.1 eV, and their lifetimes, which would smooth peaks and dips, are left out.", "A reflectance is a flat surface's at normal incidence, and the colour is that of its mirror reflection in daylight. They and ε are means over polarisations. The film is free-standing and has that mean ε, and the sunlight is AM1.5G. The sphere is far smaller than the wavelength, and a value for a range is a mean over photon energy. The dip is the lowest clear local minimum from 390 to 750 nm, and its place is only rough.", "r²SCAN puts the filled d bands of Au too high, so any transitions from them begin too low, in a true metal by some tenths of an eV.", "The lowest plasmon is taken as the first energy at which ε₁ rises through zero with an ε₂ under 2, or under 5 if that zero is sharp. The strongest peak of energy loss can lie far higher. Over 8 eV ε₁ often grazes zero, so the plasmon can be many eV wide, and another zero could have counted. Its energy hasn't been tested against measurement."], "structure": {"cell": {"a": 6.753, "c": 4.12}, "sites": [["Zr", "3f", 0.4082, 0, 0], ["Rh", "1a", 0, 0, 0], ["Au", "2d", "1/3", "2/3", 0.5], ["Al", "3g", 0.7604, 0, 0.5]], "relaxed_in": "r²SCAN", "starting_structure": "a calculated one from the Alexandria database"}, "values": {"unscreened_plasma_energy_of_free_electrons_eV": 2.79, "least_unscreened_plasma_energy_over_polarisations_eV": 2.1, "polarisation_of_plasmon_and_onset": "along c", "lowest_plasmon_eV": 15.74, "interband_onset_eV": null, "reflectance_percent": {"450 nm": 52, "550 nm": 48, "633 nm": 51, "650 nm": 52}, "permittivity_at_633_nm": {"ε1": 1.2, "ε2": 20}, "dip_in_reflectance": {"wavelength_nm": 400, "reflectance_percent": 39}, "interband_ε2": {"0.5 eV": 40, "0.75 eV": 31, "1 eV": 32, "1.25 eV": 31, "1.5 eV": 27, "2 eV": 19, "3 eV": 11, "5 eV": 9.3}, "colour_CIELAB": {"L*": 75, "a*": 3, "b*": -2, "C*": 3}, "sunlight_absorbed_by_an_opaque_piece_percent": 46, "daylight_through_a_10_nm_film_percent": 25, "width_of_hyperbolic_range_eV": 0.0, "absorption_of_a_small_sphere_in_water_um2_per_um3": {"400 to 700 nm": 15, "700 to 1350 nm": 5.0}, "mean_interband_ε2_from_800_to_2500_nm": 32}, "ground_state": {"method": "r²SCAN", "program": "dft", "energy_above_hull_meV_per_atom": 0, "magnetic_order": "none"}, "notes_on_the_results": {"notes": ["The free electrons' plasma energy is 2.79 eV (2.1 across c and 3.8 along c). The plasmon is given for light polarised along c, where the crystal conducts best. That polarisation's ε₁ first rises through zero at 1.22 eV, but with an ε₂ of 22 that is too damped to count as a plasmon. The lowest zero that is sharp, or has little loss, is the plasmon at 15.74 eV.", "Up to 8 eV, the mean ε₂ of the transitions between bands has local peaks of 15 at 3.5 eV, 12 at 4.5 eV and 10 at 6.8 eV. For light polarised along c, the ε₂ of the transitions between bands is already over 1 at 0.3 eV, the lowest energy that is looked at, so no onset is given. A clear window, in which it stays under 1 just above the plasmon, is looked for only where the plasmon lies under 5 eV.", "At 633 nm, by axis, ε is 0.53 + 23i across c and 2.5 + 13i along c. Depending on the polarisation, it reflects 56% across c and 43% along c, a contrast of 12 points by the unrounded values.", "Between 0.5 and 5 eV, a small sphere of it in water absorbs with its most prominent peak at 3.96 eV, where its cross-section for each volume is 43 μm² per μm³ and ε is −0.64 + 7.7i. The sphere's plasmon needs ε₁ near −3.5 and a small ε₂.", "From 0.42 eV to 1.21 eV, ε₁ is negative for one polarisation and positive for another, and that is the widest of several such stretches. But to count as hyperbolic it has to be larger in size than ε₂ in both, and no such range is 0.05 eV wide. Within that stretch it comes nearest at 0.71 eV, where ε is 24 + 34i across c and −30 + 37i along c."]}, "run_times": {"this_property": ["r²SCAN single point with independent-particle optics (9 atoms, 539 k-points, 68 empty bands, k·p interpolation between the k-points): 13 min on 4 vCPUs (AMD EPYC)."]}}